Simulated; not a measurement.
{"formula": "CoSi(BO3)2", "space_group": "R-3", "property": "band gap", "method": {"name": "HSE06, without phonons or spin–orbit coupling", "program": "dft", "known_error": "In our tests on 44 magnetic insulators of 3d metals, HSE06 missed the measured gap, mostly an edge of absorption, by 0.7 eV on average, and was usually too wide."}, "notes": ["The least direct gap is taken within one spin.", "HSE06's band edges were sought on its k-mesh, at points where the ground state's bands lie at or near their edges, and where its own levels pointed to a narrower gap. So a place that symmetry doesn't fix is usually taken from those bands, and is only rough.", "Excitations within a partly filled d shell can absorb light far below this gap.", "Coordinates of k are in the reciprocal axes of the conventional cell.", "The remaining notes are on the crystal's structure and ground state.", "r²SCAN+U can choose the wrong magnetic order, or give one to a crystal that really has none."], "caution": "The crystal's structure or ground state is in some doubt; see the notes after the results.", "structure": {"cell": {"a": 4.502, "c": 14.082}, "sites": [["Co", "3a", 0, 0, 0], ["Si", "3b", 0, 0, 0.5], ["B", "6c", 0, 0, 0.2392], ["O", "18f", 0.0378, 0.3226, 0.241]], "relaxed_in": "r²SCAN+U (U = 2.3 eV on Co)", "starting_structure": "a guess, made by putting other elements into a structure that a learned potential had relaxed, and scaling its cell"}, "values": {"band_gap_eV": 4.94, "gap_type": "indirect", "valence_top_at": "near k = (0.24, −0.13, 1.11)", "conduction_bottom_at": "zone-boundary point k = (0, 0.5, 1)", "least_direct_gap_eV": 5.02, "least_direct_gap_at": "zone-boundary point k = (0, 0.5, 1)", "sizes_of_the_largest_moments_within_atomic_spheres_μB": {"Co": 2.67}}, "ground_state": {"method": "r²SCAN+U", "program": "dft", "energy_above_hull_meV_per_atom": 75, "band_gap_eV": 3.79, "magnetic_order": "ferromagnetic", "kind_of_order_is_decided_in_this_method": false}, "notes_on_the_results": {"notes": ["Both edges belong to the minority spin.", "The remaining notes are on the crystal's structure and ground state.", "The magnetic order is undecided, since the lowest states are too close to rank with confidence.", "The gap depends on the order: in r²SCAN+U and on the same k-points, another state, with opposed spins and no net moment, has a gap that is 0.06 eV wider."]}, "run_times": {"this_property": ["HSE06 single point with band energies (10 atoms, 4×4×4 k-mesh, bands at 2 k-points, spin-polarised): 16 s on 16 vCPUs (AMD EPYC)."]}}